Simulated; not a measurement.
{"formula": "CsH2PO4", "space_group": "P2_1/m", "property": "sound speeds, the Debye temperature, and rough estimates of the thermal conductivity", "method": {"name": "Christoffel's equation for sound, starting from the crystal as relaxed in vdW-DF2", "program": "VASP 6.6.1", "run_in": "vdW-DF2", "by_quantity": ["Debye temperature, longitudinal speed of sound, transverse speed of sound: vdW-DF2, from the elastic constants"], "in_general": "The elastic constants, from strained cells in the ground state's own method, give the speeds and the Debye temperature. Cahill's model gives the conductivity of a glass, and Slack's formula a rough one for the crystal, with no scattering calculated and the anharmonicity guessed from Poisson's ratio. In our test on 51 measured crystals, with r²SCAN's elastic constants, Slack's was typically off by a factor of 2.6, either way. The ground state's own program gives the stresses. Our own scripts fit the elastic constants to them, and apply the published formulas.", "caveats": ["In the real crystal, the H of each of the shortest hydrogen bonds lies in one of two places at random. Here it lies midway between them."]}, "caution": "Some of these results are doubtful; see the notes after them.", "structure": {"cell": {"a": 5.04, "b": 6.395, "c": 7.91, "beta": 107.36}, "sites": [["Cs", "2e", 0.4723, 0.25, 0.7375], ["H", "2a", 0, 0, 0], ["H", "2e", 0.6877, 0.25, 0.3582], ["P", "2e", 0.0304, 0.25, 0.2353], ["O", "2e", 0.3437, 0.25, 0.3187], ["O", "2e", 0.8949, 0.25, 0.397], ["O", "4f", 0.0843, 0.5485, 0.8762]], "relaxed_in": "vdW-DF2", "starting_structure": "a calculated one from the Materials Project"}, "values": {"longitudinal_sound_speed_of_a_polycrystal_in_km/s": 3.43, "shear_sound_speed_of_a_polycrystal_in_km/s": 1.79, "Debye_mean_of_the_sound_speeds_in_km/s": 1.93, "highest_sound_speed_in_any_direction_in_km/s": 4.76, "lowest_sound_speed_in_any_direction_in_km/s": 1.24, "acoustic_impedance_of_a_polycrystal_in_MRayl": 10.8, "Debye_temperature_from_the_elastic_constants_in_K": 232, "least_lattice_thermal_conductivity_at_300_K_by_Cahill's_model_in_W/(m_K)": 0.61, "lattice_thermal_conductivity_at_300_K_by_Slack's_formula_in_W/(m_K)": 0.4}, "notes_on_the_results": {"notes": ["Sound, from the elastic constants by VASP's vdW-DF2: in a polycrystal 3.43 km/s lengthwise and 1.79 in shear, from a bulk modulus of 23.5 GPa, a shear modulus of 10.1 GPa and a density of 3.14 g/cm³. Its acoustic impedance is 10.8 MRayl.", "The three waves' speeds in km/s are 4.75, 1.70 and 1.30 along a; 3.37, 1.97 and 1.43 along b; 3.21, 1.88 and 1.71 along c. Over all directions they range from 1.24 to 4.76.", "Debye temperature: 232 K, from a mean speed of 1.93 km/s, which is over the single crystal's directions and weights the slowest waves most.", "Cahill's model gives 0.61 W/(m K) at 300 K for the conductivity that its lattice would have as a glass, which is roughly the least that it could have.", "Slack's formula gives 0.42 W/(m K) at 300 K, for 16 atoms in the primitive cell and a Grüneisen parameter of 1.85, which is only guessed from Poisson's ratio, 0.31. No scattering of phonons was calculated. That is under the value for a glass, so one of the two estimates has failed here."]}, "run_times": {"this_calculation": ["The learned potential PET-OMat, finite-difference Hessian to precondition DFT's relaxation, 9 runs (16 atoms): 9 to 12 s each on 4 vCPUs, summing to 98 s.", "VASP, vdW-DF2 relaxation in a fixed cell for the elastic constants, 9 runs (16 atoms, 72 k-points): from 2.4 min (4 steps) to 15 min (6 steps) on 32 vCPUs, summing to 57 min.", "Together these used 30 vCPU-hours."]}}